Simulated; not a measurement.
{"material": "amorphous SiO₂/largely crystalline HfO₂ with an oxide layer of 75% Al and 25% Sn", "family": "dipole layers between amorphous silica and largely crystalline hafnia", "design": {"dopant": "Sn", "codopant": "Al", "share": 75}, "added_cations_1e14_per_cm2": {"Al": 5.44, "Sn": 1.81}, "method": "Learned potentials made this structure. NEP89 quenched the two films, and PET-MAD relaxed them, and then, with every mass set to 25 u, melted the middle of the stack at 5000 K, held it at 3200 K for 4.5 ps, cooled it to 1400 K in 9 ps and then to 100 K, and relaxed it. r²SCAN at 500 eV (PAW, Γ point, dipole correction) then relaxed it for up to 12 steps, towards 0.12 eV/Å. Atoms tagged 0 stayed where the potentials put them, and those tagged 2 moved as one body. The undoped stacks' and crystalline oxides' values were calculated beforehand in the DFT code, with the same PAW files. A threshold shift is the vacuum step of a blank, which is the same stack with a layer of HfO₂, less this stack's.", "check_against_measurements": "This method missed its check: for six elements, differences between mean shifts were 0.32 V off, where 0.25 was allowed and predicting no change gives 0.44. That supports a large change's direction, and not its size. The other quantities are unchecked. Measured with Al alone, in other stacks: +40 mV for each 10¹⁴/cm² (Suarez-Segovia et al., IEEE Electron Device Letters), and +0.12 V for 0.56 nm of its oxide (Zheng et al., IEEE Transactions on Electron Devices, 2022). No measured shift was compared for Sn.", "limits": "There is no silicon channel, gate metal or fixed charge, and the layer was put at the interface by hand. The potentials have no explicit long-range electrostatics. PET-MAD's energies favour large dipoles more than r²SCAN's do, so it probably exaggerates differences between layers. The slab's free faces can set its gap. The melt's height is fixed by an assumed volume for each oxide, which the added thickness mostly repeats.", "note": "This is one small glass. Its step scatters from glass to glass by 0.6 to 1.2 V, depending on the layer, so only the mean of many is a prediction. A state's shares are as the DFT code divides it among the atoms, and another division would give other shares.", "zero_of_the_shifts": "The blank only adds HfO₂ to HfO₂, which should shift nothing, yet its vacuum step lies 0.26 ± 0.05 V from that of the stack with no layer, for an unknown cause. So the zero of these shifts is unsure by about that much, and those from the blank were mostly more negative than the measured ones. This layer's mean shift is negative from the blank and positive from the stack with no layer, so the calculation doesn't show which way it moves a threshold.", "threshold_shift_of_all_cells_V": {"mean": -0.05, "standard_error": 0.076, "cells": 117, "mean_from_the_stack_with_no_layer": 0.253}, "r2SCAN": {"vacuum_step_hafnia_less_silica_eV": -0.89, "slab_gap_eV": 3.447, "highest_filled_state_shares": {"Si": 0.0, "O": 0.95, "Hf": 0.04, "Al": 0.0, "Sn": 0.01}, "lowest_empty_state_shares": {"Si": 0.48, "O": 0.51, "Hf": 0.0, "Al": 0.0, "Sn": 0.01}, "threshold_shift_V": -0.59, "largest_force_left_eV_per_angstrom": 0.089, "dopants": {"Al": {"effective_coordination_number": 4.0, "oxygen_bond_angstrom": 1.782, "share_of_its_oxygens_on_Si": 0.55, "share_of_its_oxygens_on_Hf": 0.55}, "Sn": {"effective_coordination_number": 4.34, "oxygen_bond_angstrom": 1.984, "share_of_its_oxygens_on_Si": 0.33, "share_of_its_oxygens_on_Hf": 0.56}}, "Si_O_Si_bridges": 40, "oxygens_on_one_Si": 15, "O_O_bonds": 0}, "structure_from_the_learned_potentials": {"cell_angstrom": [10.5, 10.5, 29.0], "elements": "Si O Si O O O O O O Si O O Si O O O Si O O O Si O O O Si O O O O O Si O Si Si Si Si Si Si O O O O O Si Si O O O Si O O Si O Si Si O O Si O Si O O O O Si O O O O O Si O O Hf O O O O O O O O Hf Hf O Hf O O Hf O O O O O O O O O Hf Hf Hf Hf Hf Hf Hf O Hf O O O O O Hf Hf Hf Hf O O O Hf O O O Hf O O O Hf O O O O O Hf Hf O O O O Hf O Hf O O O O O O O Al O O Al O O Sn Al O O Al O Al Al Sn O", "tags": "001010011000010001111111000001010000111000110110110101100110010001101110211221221112112121212112221212111221111211212211222211222212122112121221111111111111111111111", "positions_angstrom": [[4.132, 8.754, 6.074], [2.688, 8.373, 5.372], [9.708, 10.22, 13.132], [7.721, 10.191, 6.435], [8.729, 8.916, 12.804], [3.812, 10.216, 6.682], [1.936, 1.716, 6.192], [2.4, 2.296, 10.731], [5.81, 8.83, 11.015], [5.612, 3.394, 6.786], [0.353, 2.418, 8.282], [10.269, 0.332, 6.788], [8.254, 7.881, 8.61], [9.14, 2.896, 10.461], [8.756, 3.938, 8.044], [3.432, 5.638, 8.492], [9.342, 2.672, 8.876], [2.058, 10.161, 10.241], [3.623, 9.294, 12.442], [5.166, 3.92, 10.876], [6.536, 7.391, 10.869], [5.903, 6.122, 9.819], [6.94, 2.403, 11.929], [1.387, 6.228, 10.074], [0.407, 1.832, 6.744], [3.043, 1.366, 8.462], [9.001, 9.326, 8.592], [4.945, 4.82, 6.363], [0.233, 7.231, 5.694], [0.764, 9.843, 12.811], [9.237, 6.753, 6.132], [3.461, 7.81, 9.978], [8.638, 3.799, 6.418], [2.546, 6.866, 9.117], [3.883, 5.871, 6.937], [1.753, 7.31, 6.22], [1.468, 5.952, 11.706], [5.607, 3.214, 12.311], [4.482, 0.569, 10.744], [9.83, 2.774, 5.917], [2.514, 5.866, 6.042], [5.71, 3.415, 8.39], [8.956, 3.586, 13.089], [2.668, 3.12, 12.088], [7.04, 8.724, 6.216], [5.82, 4.232, 13.527], [0.13, 5.597, 12.441], [8.46, 1.379, 8.398], [5.462, 4.614, 9.528], [9.171, 0.992, 12.258], [4.424, 7.41, 6.962], [7.777, 7.784, 13.497], [5.634, 8.903, 5.412], [5.147, 4.233, 15.036], [8.604, 2.487, 11.989], [9.16, 6.843, 7.755], [8.917, 5.226, 5.704], [3.001, 0.936, 10.045], [7.958, 7.472, 10.109], [3.354, 1.25, 6.893], [6.888, 8.104, 7.738], [1.979, 7.438, 12.272], [7.098, 3.296, 6.121], [4.581, 2.198, 6.382], [8.854, 0.055, 7.548], [4.142, 2.564, 12.615], [7.699, 6.617, 17.993], [1.863, 7.658, 7.839], [6.372, 4.631, 16.001], [6.875, 6.949, 12.377], [5.005, 10.001, 11.907], [8.114, 7.74, 5.469], [9.156, 1.476, 23.574], [6.759, 1.566, 17.947], [5.418, 3.098, 17.881], [6.347, 1.474, 23.624], [9.157, 4.978, 23.571], [8.59, 8.448, 19.929], [1.417, 3.225, 21.812], [3.912, 8.474, 23.575], [5.288, 8.575, 19.12], [2.843, 8.413, 19.994], [2.011, 8.796, 13.969], [10.451, 10.223, 23.2], [10.473, 6.568, 17.91], [4.12, 3.124, 19.431], [3.907, 1.481, 23.57], [7.951, 3.217, 17.967], [7.784, 1.476, 22.101], [5.36, 9.737, 16.378], [3.948, 6.724, 21.615], [2.743, 1.422, 19.934], [9.163, 8.477, 23.574], [7.404, 10.119, 18.313], [4.488, 2.734, 15.32], [3.904, 4.978, 23.575], [6.346, 4.974, 23.625], [3.942, 3.232, 21.615], [1.364, 4.948, 18.419], [5.201, 6.725, 23.2], [6.657, 8.358, 17.525], [2.536, 4.976, 22.099], [9.346, 3.215, 19.513], [9.146, 6.539, 19.479], [6.594, 4.838, 17.962], [6.667, 3.225, 21.811], [10.454, 6.725, 23.196], [3.31, 8.114, 15.584], [10.489, 4.99, 19.902], [7.923, 1.538, 19.879], [8.643, 8.562, 16.58], [9.193, 3.224, 21.617], [4.024, 6.773, 19.354], [1.334, 1.567, 18.144], [7.784, 4.976, 22.1], [3.942, 10.136, 19.518], [9.196, 10.224, 21.616], [1.097, 4.976, 23.622], [7.939, 4.918, 19.922], [9.1, 10.396, 19.46], [1.097, 1.474, 23.628], [6.353, 8.477, 23.626], [6.67, 10.224, 21.808], [5.196, 3.226, 23.198], [5.249, 1.185, 19.326], [2.97, 0.009, 14.847], [6.672, 6.726, 21.814], [5.204, 10.224, 23.199], [1.42, 10.226, 21.812], [3.947, 10.222, 21.617], [10.478, 1.451, 19.772], [9.197, 6.727, 21.614], [2.909, 10.384, 17.762], [2.539, 8.476, 22.1], [2.533, 1.476, 22.101], [5.182, 5.051, 19.44], [2.703, 5.07, 19.984], [1.423, 6.727, 21.806], [2.777, 6.337, 17.749], [10.447, 3.224, 23.201], [2.654, 3.27, 18.12], [7.788, 8.476, 22.102], [1.103, 8.474, 23.623], [10.031, 0.226, 17.647], [5.229, 6.79, 17.354], [0.188, 3.316, 18.028], [10.284, 5.142, 15.421], [0.664, 8.062, 15.095], [7.397, 0.707, 15.98], [6.336, 10.177, 14.876], [2.573, 4.733, 11.851], [6.864, 8.505, 14.621], [3.789, 6.596, 16.303], [1.372, 1.791, 16.204], [5.77, 0.054, 13.223], [9.816, 6.97, 16.001], [2.573, 8.767, 11.124], [3.949, 5.315, 15.17], [1.723, 2.696, 13.329], [9.015, 10.32, 16.235], [9.66, 0.06, 14.684], [9.646, 5.037, 13.765], [3.605, 9.703, 16.294], [2.708, 2.009, 14.873], [8.642, 6.592, 14.205]]}, "structure_after_r2SCAN": {"cell_angstrom": [10.5, 10.5, 29.0], "elements": "Si O Si O O O O O O Si O O Si O O O Si O O O Si O O O Si O O O O O Si O Si Si Si Si Si Si O O O O O Si Si O O O Si O O Si O Si Si O O Si O Si O O O O Si O O O O O Si O O Hf O O O O O O O O Hf Hf O Hf O O Hf O O O O O O O O O Hf Hf Hf Hf Hf Hf Hf O Hf O O O O O Hf Hf Hf Hf O O O Hf O O O Hf O O O Hf O O O O O Hf Hf O O O O Hf O Hf O O O O O O O Al O O Al O O Sn Al O O Al O Al Al Sn O", "tags": "001010011000010001111111000001010000111000110110110101100110010001101110211221221112112121212112221212111221111211212211222211222212122112121221111111111111111111111", "positions_angstrom": [[4.132, 8.754, 6.074], [2.688, 8.373, 5.372], [9.744, 9.814, 12.878], [7.721, 10.191, 6.435], [8.714, 8.549, 12.616], [3.812, 10.216, 6.682], [1.936, 1.716, 6.192], [2.359, 2.149, 10.725], [5.725, 8.619, 11.007], [5.612, 3.394, 6.786], [0.353, 2.418, 8.282], [10.269, 0.332, 6.788], [8.254, 7.881, 8.61], [9.179, 2.787, 10.465], [8.756, 3.938, 8.044], [3.432, 5.638, 8.492], [9.342, 2.672, 8.876], [1.872, 10.13, 10.113], [3.44, 9.169, 12.37], [5.435, 3.862, 10.907], [6.506, 7.239, 10.807], [5.843, 6.088, 9.726], [7.009, 2.036, 11.823], [1.414, 6.082, 10.025], [0.407, 1.832, 6.744], [3.043, 1.366, 8.462], [9.001, 9.326, 8.592], [4.945, 4.82, 6.363], [0.233, 7.231, 5.694], [0.769, 9.328, 12.442], [9.237, 6.753, 6.132], [3.259, 7.883, 10.056], [8.638, 3.799, 6.418], [2.546, 6.866, 9.117], [3.883, 5.871, 6.937], [1.753, 7.31, 6.22], [1.515, 5.694, 11.628], [5.73, 2.923, 12.22], [4.387, 0.344, 10.656], [9.83, 2.774, 5.917], [2.514, 5.866, 6.042], [5.71, 3.415, 8.39], [9.016, 3.177, 13.083], [2.748, 2.934, 12.06], [7.04, 8.724, 6.216], [5.981, 3.848, 13.488], [0.159, 5.218, 12.278], [8.46, 1.379, 8.398], [5.508, 4.554, 9.539], [9.248, 0.643, 12.065], [4.424, 7.41, 6.962], [7.794, 7.41, 13.354], [5.634, 8.903, 5.412], [5.208, 3.796, 14.929], [8.663, 2.16, 11.915], [9.16, 6.843, 7.755], [8.917, 5.226, 5.704], [2.925, 0.809, 9.99], [7.938, 7.42, 10.083], [3.354, 1.25, 6.893], [6.888, 8.104, 7.738], [2.011, 7.108, 12.313], [7.098, 3.296, 6.121], [4.581, 2.198, 6.382], [8.854, 0.055, 7.548], [4.237, 2.346, 12.445], [7.696, 6.119, 17.783], [1.863, 7.658, 7.839], [6.389, 4.222, 15.919], [6.862, 6.623, 12.244], [4.855, 9.77, 11.832], [8.114, 7.74, 5.469], [9.094, 0.946, 23.361], [6.734, 1.054, 17.762], [5.416, 2.61, 17.735], [6.285, 0.943, 23.411], [9.094, 4.448, 23.358], [8.528, 7.927, 19.701], [1.355, 2.695, 21.599], [3.85, 7.944, 23.362], [5.268, 8.078, 18.99], [2.779, 7.89, 19.772], [2.012, 8.401, 13.922], [10.389, 9.693, 22.988], [10.476, 6.115, 17.756], [4.061, 2.623, 19.224], [3.845, 0.951, 23.357], [7.945, 2.692, 17.772], [7.722, 0.945, 21.888], [5.378, 9.351, 16.252], [3.886, 6.194, 21.402], [2.692, 0.921, 19.725], [9.1, 7.946, 23.362], [7.369, 9.632, 18.149], [4.58, 2.274, 15.176], [3.842, 4.448, 23.362], [6.284, 4.444, 23.412], [3.88, 2.702, 21.402], [1.325, 4.433, 18.195], [5.139, 6.195, 22.988], [6.656, 7.878, 17.391], [2.473, 4.446, 21.886], [9.326, 2.689, 19.314], [9.125, 6.03, 19.283], [6.602, 4.316, 17.869], [6.605, 2.695, 21.598], [10.392, 6.195, 22.983], [3.348, 7.675, 15.396], [10.45, 4.466, 19.684], [7.893, 1.021, 19.675], [8.626, 8.131, 16.406], [9.131, 2.694, 21.404], [3.971, 6.277, 19.148], [1.297, 1.034, 17.963], [7.722, 4.445, 21.888], [3.915, 9.622, 19.334], [9.134, 9.693, 21.404], [1.035, 4.446, 23.409], [7.903, 4.404, 19.712], [9.074, 9.872, 19.254], [1.034, 0.944, 23.415], [6.291, 7.946, 23.413], [6.608, 9.694, 21.596], [5.134, 2.695, 22.986], [5.196, 0.667, 19.112], [2.971, -0.372, 14.757], [6.61, 6.196, 21.601], [5.142, 9.693, 22.986], [1.358, 9.695, 21.6], [3.884, 9.692, 21.405], [10.449, 0.924, 19.587], [9.134, 6.196, 21.402], [2.87, 9.876, 17.587], [2.477, 7.946, 21.888], [2.471, 0.946, 21.888], [5.131, 4.568, 19.264], [2.651, 4.529, 19.758], [1.361, 6.197, 21.594], [2.748, 5.811, 17.518], [10.385, 2.694, 22.988], [2.65, 2.752, 17.86], [7.726, 7.945, 21.889], [1.041, 7.944, 23.411], [10.027, -0.277, 17.446], [5.176, 6.39, 17.186], [0.174, 2.787, 17.841], [10.385, 4.784, 15.264], [0.649, 7.72, 15.049], [7.463, 0.252, 15.785], [6.323, 9.794, 14.725], [2.675, 4.534, 11.788], [6.867, 8.139, 14.453], [3.784, 6.128, 16.114], [1.299, 1.305, 16.014], [5.667, -0.233, 13.153], [9.81, 6.561, 15.875], [2.172, 8.778, 11.17], [3.967, 4.832, 15.004], [1.857, 2.502, 13.339], [9.068, 9.864, 15.983], [9.8, -0.399, 14.448], [9.714, 4.668, 13.63], [3.636, 9.264, 16.139], [2.747, 1.636, 14.839], [8.68, 6.222, 14.046]]}, "run_times": ["melt and quench of 2 cells with the learned potential PET-MAD, 64 runs (165 atoms): 2,051 to 6,573 s each on 4 vCPUs (AMD EPYC, Intel Xeon).", "r²SCAN relaxation, 127 runs (165 atoms): 98 to 1,062 s each on 16 vCPUs (AMD EPYC, Intel Xeon).", "HSE06 single point, 3 runs (165 atoms): 389 to 684 s each on 16 vCPUs (AMD EPYC)."]}